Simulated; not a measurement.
{"formula": "Zr2MnFe", "space_group": "P4/mmm", "property": "electric field gradients and quadrupole couplings", "method": {"name": "r²SCAN", "program": "dft", "known_error": "In our tests on 74 crystals, none a known magnet or with a U, 83 quadrupole couplings lay typically 10% from the measured ones, but small ones can be far off, and in four salts with nearly degenerate d orbitals Fe's Mössbauer splittings were mostly 1.6 to 3 times too large."}, "notes": ["The gradients are for atoms at rest. Vzz is the tensor's principal value of largest size. A coupling is the size of eQVzz/h, for the isotope's tabulated quadrupole moment Q (Stone, IAEA, INDC(NDS)-0833, 2021).", "The gradients are those of the magnetic state, whose order, uneven filling of the orbitals or slight distortion can give a site a gradient or an asymmetry that the structure's symmetry forbids. Where it makes a site's atoms differ, the largest is given. An NQR line leaves out the hyperfine field of that order, which would split it.", "The remaining notes are on the crystal's structure and ground state.", "r²SCAN puts the magnetic metals Cr, Fe and Co too low in energy beside many of their compounds, so one that has been made can seem unstable, most of all where that element is among its competing phases.", "r²SCAN can give a metal moments that are too large, or that the real one lacks, and can choose the wrong order."], "caution": "Some of these results are doubtful; see the notes after them.", "values": {"sites": {"Zr": {"Vzz_1e21_V_per_m2": -2.73, "asymmetry": 0.25, "isotope": "91Zr", "quadrupole_coupling_size_MHz": 11.6, "highest_NQR_line_MHz": 3.45}, "Mn": {"Vzz_1e21_V_per_m2": -0.09, "asymmetry": 0.0, "Vzz_axis": "along c", "isotope": "55Mn", "quadrupole_coupling_size_MHz": 0.743, "highest_NQR_line_MHz": 0.223}, "Fe": {"Vzz_1e21_V_per_m2": -1.35, "asymmetry": 0.0}}}, "structure": {"cell": {"a": 4.652, "c": 3.287}, "sites": [["Zr", "2e", 0, 0.5, 0.5], ["Mn", "1a", 0, 0, 0], ["Fe", "1c", 0.5, 0.5, 0]], "relaxed_in": "r²SCAN", "starting_structure": "a calculated one from the Alexandria database"}, "ground_state": {"method": "r²SCAN", "program": "dft", "energy_above_hull_meV_per_atom": 138, "magnetic_order": "ferrimagnetic"}, "notes_on_the_results": {"notes": ["By Löwdin's projections, Mn's d orbitals hold 5.66 electrons, and dxy + dx²−y² − (dxz + dyz)/2 − dz² is −0.04, with z along the axis of Vzz. These counts move charge from anions to cations, so they compare only between sites with like neighbours, and to about 0.03 electron. A positive imbalance makes Vzz more positive, but uneven p orbitals, which aren't counted, often outweigh it.", "At Zr and Fe, a coarser mesh of k-points may change the gradient by up to a quarter, or by 0.04 × 10²¹ V/m² where it is small.", "The remaining notes are on the crystal's structure and ground state.", "Another structure of this formula, one built by analogy with a form of Zr₂TcFe, in space group Fm-3m, lies 13 meV per atom below the crystal."]}, "run_times": {"this_property": ["r²SCAN single point with electric field gradients, 2 runs (4 atoms, spin-polarised): 52 s (5,408 k-points) and 2.6 min (13,872 k-points) on 16 vCPUs (Intel Xeon).", "r²SCAN single point (4 atoms, 2,744 k-points, spin-polarised): 61 s on 4 vCPUs (Intel Xeon).", "Together these used 60 vCPU-minutes."]}}